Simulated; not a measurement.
{"formula": "Ba2ScTaO6", "space_group": "Fm-3m", "property": "point defect", "of": {"defect": "Ta vacancy"}, "method": {"name": "HSE06 supercell at one k-point, with the atoms held where r²SCAN left them after a search in PBEsol, and corrected for its size", "program": "VASP 6.6.1, with our DFT code for the band gap and the permittivities, and pydefect 0.10.1 for the correction"}, "notes": ["Only the nearest neighbours are listed, so longer bonds may be left out.", "In such a compound of Ta, HSE06's gap may be too wide as well as too narrow, and the levels' depths err with it.", "The remaining notes are on the crystal's structure and ground state.", "In a wide-gap oxide of Ti, V, Nb, Ta, Mo or W, the gap in r²SCAN is typically 0 to 15% below the measured edge of absorption, by our tests."], "caution": "Some of these results are doubtful; see the notes after them.", "values": {"host_band_gap_eV": 4.66, "stable_charges": null, "transition_levels": [{"charges": "+3/+2", "above_valence_band_eV": null, "below_conduction_band_eV": null}, {"charges": "+2/-1", "above_valence_band_eV": null, "below_conduction_band_eV": null}, {"charges": "-1/-5", "above_valence_band_eV": null, "below_conduction_band_eV": null}]}, "structure": {"cell": {"a": 8.237}, "sites": [["Ba", "8c", 0.25, 0.25, 0.25], ["Sc", "4a", 0, 0, 0], ["Ta", "4b", 0.5, 0.5, 0.5], ["O", "24e", 0.2574, 0, 0]], "relaxed_in": "r²SCAN", "starting_structure": "a calculated one from the Materials Project"}, "ground_state": {"method": "r²SCAN", "program": "our DFT code", "energy_above_hull_meV_per_atom": 0, "magnetic_order": "none"}, "notes_on_the_results": {"notes": ["Charges from +3 to −5 were calculated, in a supercell of 60 atoms whose images lie 10.1 Å apart. There, at one mean-value k-point, away from Γ, VASP relaxed 65 defect structures with PBEsol, and then, with r²SCAN, the best at each charge that the defect held. A relaxation stops, often at its first step in the second functional, once it is predicted to gain under 4 meV more in the first or 8 meV in the second, and that gain is counted. One that runs out of steps may have up to 50 meV left. The size correction (after Kumagai and Oba) uses a static permittivity of 38.", "VASP then ran HSE06 on nine of the defect's structures and on the perfect cell, with the atoms held. Those are the states that were stable in r²SCAN or might become so, and the hybrid hasn't tested any other charge. The valence-band top is the perfect cell's highest level, moved by r²SCAN's step from its k-point to the true top, and the gap of 4.7 eV is HSE06's by our DFT code. These values leave out spin–orbit coupling, which narrows the ground state's gap by 0.07 eV.", "The study in r²SCAN has these doubts. The closed shell at a charge of +1 came out unstable beside a stable open one, from whose structure it wasn't started. So a lower form or spin of it may have been missed, and its energy and levels aren't settled. With the Fermi level at the conduction-band bottom, Sc on Ta's site and a distant vacancy of Sc together cost 3.0 eV less, so there this vacancy may turn into such a pair. Whether a charge more positive than −3 is stable isn't known, since that turns on an energy that this method can't give. The hybrid ran only on its structures, so a level beside a charge of +1 isn't settled here either.", "As the Fermi level rises through the gap, the defect's charge seems to go from +3 to +2, then −1, then −5. (+3/+2) isn't settled, and came out 0.49 eV above the valence-band top and 4.17 eV below the conduction-band bottom. (+2/−1) isn't settled, and came out 1.45 eV above the valence-band top and 3.20 eV below the conduction-band bottom. It takes more than one electron at once (negative U), and there the charge +1 lies 0.64 eV higher and 0 lies 0.26 eV higher. (−1/−5) isn't settled: at a charge of −3, a further hole may well be held like the one before it, but this method can't show by how much. The charge of −1 may not be stable at all, since the state at a charge of −3 may lie lower.", "Counting from the valence-band top, the study from r²SCAN's energies, in the same gap, has (+3/+2) at 0.95 eV; (+2/0) at 1.39 eV; (0/−1) at 1.43 eV; (−1/−5) unsettled at 1.81 eV. Not all of that study's levels are settled.", "At a charge of −5, its 6 nearest O (at first 2.00 Å away) move about 0.25 Å outwards. At a charge of −1, one O atom nearby moves 1.7 Å towards the site, and then has 2 O at 1.48 Å. At a charge of +2, with one unpaired electron and 80% of the atoms' spin on two O, one O atom nearby moves 1.6 Å, and then has 2 O at 1.44 Å, while one other O atom moves 1.4 Å, and 5 atoms have between them formed 3 O–O bonds of 1.39 to 1.45 Å. At a charge of +3, one O atom nearby moves 1.6 Å towards the site, and then has 2 O at 1.37 to 1.40 Å, while one other O atom moves 1.5 Å, and 5 atoms have between them formed 3 O–O bonds of 1.35 to 1.40 Å.", "At a charge of 0, HSE06 leaves a force of 2.0 eV/Å, net of any in the perfect cell, on an atom of a localised state that misses being stable by 0.26 eV, so that state might gain up to some tenths of an eV by relaxing.", "At a charge of −3 or above, the vacancy's holes can bond the anions around it in many ways. So further starting structures brought those anions together, or moved one towards the empty site. The most promising new structures, if any, were also relaxed in r²SCAN, and count where it finds them clearly lower. A still lower one isn't ruled out. At a charge of −5 the correction for the cell's size is 2.8 eV. It takes the charge as a point, and hasn't been tested here at so high a charge, so what rests on that state is less sure than usual.", "These further numbers aren't settled. By HSE06's own states, at +3, +2, +1, 0, −1, −2, −4 and −5, (−1/−5) lies 1.88 eV above the valence-band top."], "on_the_method": {"known_error": "This sort of defect wasn't checked systematically, but donors' levels deeper than 0.1 eV were 0.3 eV from measured ones on average, and anion vacancies' 0.5 eV."}}, "run_times": {"this_property": ["Our DFT code, HSE06 single point (10 atoms, 4×4×4 k-mesh): 11 s on 16 vCPUs (AMD EPYC).", "Our DFT code, r²SCAN single point with band energies (10 atoms, 5×5×5 k-mesh, bands at 4 k-points): 7 s on 4 vCPUs (AMD EPYC).", "Our DFT code, r²SCAN DFPT Γ-point phonons, permittivity and Born charges with their ground state (10 atoms, 4×4×4 k-mesh, further k-points of its own for the field's response): 33 s on 4 vCPUs (AMD EPYC).", "pydefect, finite-size charge corrections, 87 runs: 1 to 6 s each on 4 vCPUs, summing to 3.4 min.", "Its runs, timed or not, include those on the perfect crystal, and the semilocal search for the defect's structures."]}}